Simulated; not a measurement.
{"material": "amorphous In₆Ge₅Se₈₉", "nominal_atomic_percent": {"Ge": 5.0, "In": 6.0, "Se": 89.0}, "how_its_cells_were_made": "A learned potential (a NEP) cooled 6 melts of about 100 atoms (starting temperature 1200 K) at 0.7 K/ps, under 0.3 GPa, and another, PET-MAD, annealed them. VASP, in r²SCAN+rVV10 without spin, then relaxed each glass's atoms and volume at 0 K. The melts were cooled under a load, which was chosen to bring six trial glasses near their measured densities. So fast a quench leaves more disorder than a real glass has, and the composition may really crystallise or unmix.", "cell": "Number 5 of 6. One cell's values scatter about the glass's.", "atoms_in_the_cell": {"Ge": 5, "In": 6, "Se": 89}, "structure": {"method": "A learned potential's quench, last relaxed in r²SCAN+rVV10 by our DFT code.", "cubic_cell_side_angstrom": 14.467, "positions_angstrom": {"Ge": [[3.03, 0.25, 4.7], [6.91, 4.38, 11.26], [1.98, 12.74, 7.43], [1.73, 5.64, 7.81], [12.76, 12.77, 0.3]], "In": [[8.53, 5.78, 14.46], [6.0, 8.45, 0.16], [9.35, 9.34, 14.13], [7.16, 4.82, 7.67], [8.24, 7.9, 2.74], [2.49, 0.77, 12.55]], "Se": [[6.08, 11.41, 12.35], [2.58, 1.62, 2.83], [8.49, 2.79, 8.47], [8.11, 10.75, 5.39], [4.63, 13.82, 9.72], [1.32, 13.1, 13.48], [8.12, 1.93, 4.14], [3.92, 9.01, 8.58], [12.4, 6.89, 7.04], [11.11, 10.62, 12.78], [9.73, 12.38, 10.33], [11.47, 5.42, 10.27], [0.35, 8.14, 12.84], [12.31, 2.21, 4.99], [5.1, 0.78, 5.77], [5.63, 10.6, 5.08], [4.94, 5.21, 12.38], [11.37, 0.52, 3.64], [3.01, 12.54, 3.64], [13.61, 13.77, 12.78], [3.61, 4.84, 8.97], [2.22, 6.81, 5.84], [11.33, 7.61, 11.33], [5.23, 8.52, 4.02], [8.18, 13.09, 5.29], [7.61, 10.18, 1.5], [8.91, 7.4, 5.17], [4.76, 6.49, 5.68], [12.73, 10.41, 0.04], [14.31, 13.45, 1.98], [0.86, 12.64, 9.53], [10.38, 7.43, 1.18], [1.62, 10.68, 6.22], [0.96, 4.81, 2.32], [1.46, 6.16, 13.18], [13.24, 3.92, 2.28], [4.14, 8.5, 10.85], [1.25, 0.23, 6.29], [6.47, 6.26, 1.63], [9.86, 4.09, 1.76], [6.08, 8.86, 7.68], [4.38, 12.79, 7.56], [3.77, 1.52, 9.43], [0.6, 6.81, 9.65], [6.72, 2.35, 9.97], [3.88, 10.64, 11.72], [10.59, 5.88, 8.18], [13.62, 2.98, 11.63], [8.49, 2.22, 1.85], [0.18, 3.89, 7.37], [0.01, 9.93, 2.72], [2.19, 3.08, 13.76], [4.64, 4.17, 6.9], [13.44, 5.18, 5.83], [9.86, 13.84, 8.49], [10.1, 0.31, 13.35], [10.52, 13.44, 0.77], [5.86, 2.63, 4.45], [2.21, 3.71, 3.95], [13.28, 8.41, 4.16], [9.14, 8.81, 8.87], [3.5, 8.93, 14.33], [7.73, 13.86, 7.44], [11.32, 1.99, 7.08], [5.28, 12.94, 13.92], [2.75, 7.54, 1.64], [12.9, 0.84, 8.52], [7.7, 7.9, 12.72], [12.64, 7.21, 13.18], [12.76, 13.11, 3.75], [1.36, 5.09, 11.05], [5.08, 0.45, 12.65], [7.03, 6.26, 9.79], [7.39, 5.59, 5.21], [4.35, 3.89, 14.23], [11.98, 1.54, 10.49], [1.51, 1.27, 10.13], [0.78, 10.27, 9.68], [11.05, 10.97, 6.07], [12.1, 3.32, 13.4], [5.22, 12.08, 3.12], [13.24, 2.2, 0.67], [11.22, 9.44, 4.25], [7.35, 10.37, 9.07], [14.38, 9.76, 7.58], [8.58, 13.6, 12.0], [2.17, 9.19, 3.22], [8.64, 3.86, 12.74], [11.09, 9.95, 8.22]]}}, "density": {"method": "The volume that VASP's r²SCAN+rVV10 gave after the learned potential's quench.", "known_error": "It was about 4% under the measured density in 32 chalcogenide glasses and films.", "g_per_cm3": 4.43}, "thermal_conductivity": {"method": "Calculated by the harmonic theory of Allen and Feldman, in r²SCAN+rVV10 without spin, by our plane-wave PAW DFT code. That relaxed the cell's atoms again at its volume, to 0.003 eV/Å, and found its force constants by perturbation theory, at 300 eV and Γ. They were interpolated to 4×4×4 wavevectors. The long-ranged forces of the Born charges are left out in this cell, where the filled and empty levels at that k-point, which may be a defect's, lie within 0.5 eV, and the levels there are smeared by 0.05 eV. A mode's diffusivity sums its couplings to the others by the heat flux, and we gave that sum's delta function a Gaussian's standard deviation of 0.34 meV, which is four spacings of the lower half of the modes. The modes have Bose–Einstein statistics, and the structure is frozen at every temperature. Anharmonicity, the long free paths of sound waves, any electrons' heat and a film's interfaces are left out.", "known_error": "It usually reads low, and it failed its check on changes. For about 35 chalcogenide glasses and films at room temperature, it gave a median of about 0.75 of the measured value, and 0.6 to 1.15 for eight in ten. Most bulk selenides read about 0.7, as did Ge₂Sb₂Te₅, the best-measured film, while one laboratory's films and two Te-rich glasses mostly read high. It followed the changes among bulk Ge–Ga–Se glasses, but among like tellurides it did worse than assuming none. Other temperatures are unchecked, and many such glasses soften or crystallise below 600 K.", "at_300_k_w_per_m_k": 0.136, "along_x_y_and_z_at_300_k_w_per_m_k": [0.14, 0.128, 0.141], "by_temperature_w_per_m_k": {"100 K": 0.127, "150 K": 0.132, "200 K": 0.134, "250 K": 0.136, "300 K": 0.136, "400 K": 0.137, "500 K": 0.137, "600 K": 0.137}}, "run_times": ["r²SCAN+rVV10 relaxation, perturbation theory and Allen–Feldman sums in our DFT code (100 atoms): 1,118 s on 16 vCPUs (AMD EPYC)."]}